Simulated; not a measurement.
{"formula": "C12H24N3O12Tb", "space_group": "R3", "property": "Bader charges", "method": {"name": "r²SCAN+rVV10, with Bader's analysis of the density", "program": "our DFT code", "known_error": "In our tests on ten compounds of lanthanides with 4f in the core, our DFT code's charge on the lanthanide was 0.03 to 0.08 e higher than VASP's, and no other element's differed by more."}, "notes": ["Sites are numbered by element in the order of the structure's list, and are given only where an element's atoms differ by 0.05 e or more.", "A Bader charge is not an oxidation state: in a salt it's usually smaller, and in an alloy it also counts how the atoms share the space.", "Our own script averages the atoms' charges, and gives any maximum of the density on a bond between two like atoms of a non-metal or metalloid to those atoms.", "The remaining notes are on the crystal's structure and ground state.", "Tb is calculated as trivalent, with its 4f electrons held in the core, so their moment and levels are left out. Its PAW file is pslibrary's, regenerated with an added f projector that was set by agreement with VASP.", "Tb's filled 4f level can really lie above the anions' bands, and narrow the gap greatly.", "The gap in r²SCAN+rVV10 is usually too narrow, unless a real 4f level lies inside it."], "structure": {"cell": {"a": 15.96, "c": 5.913}, "sites": [["N", "9b", 0.0786, 0.5957, 0.0062], ["H", "9b", 0.0099, 0.1108, 0.3068], ["H", "9b", 0.0283, 0.3961, 0.1751], ["H", "9b", 0.0281, 0.4852, 0.3529], ["H", "9b", 0.0192, 0.7321, 0.0459], ["H", "9b", 0.0439, 0.8273, 0.4849], ["H", "9b", 0.1425, 0.415, 0.5604], ["H", "9b", 0.1521, 0.7302, 0.857], ["H", "9b", 0.1853, 0.0582, 0.4772], ["Tb", "3a", 0, 0, 0.7289], ["C", "9b", 0.0134, 0.5011, 0.9933], ["C", "9b", 0.0121, 0.7873, 0.1388], ["C", "9b", 0.0324, 0.8687, 0.9761], ["C", "9b", 0.1124, 0.3375, 0.5353], ["O", "9b", 0.0434, 0.122, 0.0363], ["O", "9b", 0.1144, 0.0189, 0.4597], ["O", "9b", 0.1542, 0.1498, 0.7814], ["O", "9b", 0.1594, 0.3613, 0.1441]], "relaxed_in": "r²SCAN+rVV10", "starting_structure": "a measured one from the Crystallography Open Database"}, "values": {"mean_charges_e": {"N": -1.31, "H": 0.27, "Tb": 2.3, "C": 0.88, "O": -1.29}, "charges_of_unlike_sites_e": {"H1": 0.65, "H2": 0.08, "H3": 0.04, "H4": 0.07, "H5": 0.49, "H6": 0.07, "H7": 0.11, "H8": 0.65, "C1": 1.51, "C2": 0.36, "C3": 1.7, "C4": -0.05}, "mean_basin_volumes_Å3": {"N": 13.1, "H": 4.5, "Tb": 13.2, "C": 6.9, "O": 15.8}}, "ground_state": {"method": "r²SCAN+rVV10", "program": "our DFT code", "energy_above_hull_meV_per_atom": 89, "magnetic_order_without_4f_moments": "none"}, "notes_on_the_results": {"notes": ["The remaining notes are on the crystal's structure and ground state.", "Its volume ends 8% smaller than in the measured structure from which it began. The calculation leaves out thermal and zero-point expansion."]}, "run_times": {"this_property": ["Our DFT code, r²SCAN+rVV10 single point with Bader charges (52 atoms, 112 k-points): 46 s on 16 vCPUs (AMD EPYC)."]}}